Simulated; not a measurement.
{"formula": "RbBaScSi3O9", "space_group": "P2_1/c", "property": "point defect", "of": {"defect": "P on Si's site", "site": ["Si", "4e", 0.3698, 0.7357, 0.058]}, "method": {"name": "r²SCAN supercell at one k-point, searched from several starting structures in PBEsol, corrected for its size, and set against HSE06's band edges", "program": "VASP 6.6.1, with our DFT code for the band edges and the permittivity, and pydefect 0.10.1 for the correction"}, "notes": ["The remaining notes are on the crystal's structure and ground state.", "The gap in r²SCAN is typically 20 to 30% too narrow, by our tests."], "caution": "Some of these results are doubtful; see the notes after them.", "values": {"host_band_gap_eV": 6.5, "stable_charges": [1, -1], "transition_levels": [{"charges": "+1/-1", "above_valence_band_eV": 5.22, "below_conduction_band_eV": 1.28}], "formation_energy_with_fermi_level_at_valence_band_top_eV": {"+1": -3.26, "-1": 7.18}, "formation_energy_with_fermi_level_in_mid_gap_eV": -0.01, "growth_for_these_energies": {"favours_the_defect": "most", "chemical_potentials_from_elements_at_0_K_eV": {"P": -0.09, "Si": -1.61}, "in_equilibrium_with": ["solid SiO₂ from the Materials Project", "solid Rb₃P₇ (structure by analogy)", "solid Sc₂Si₂O₇ from the Materials Project", "solid RbBaPO₄ from the Materials Project", "solid BaSc₄Si₅O₁₇ (structure by analogy)"]}}, "structure": {"cell": {"a": 6.97, "b": 10.226, "c": 13.758, "beta": 120.36}, "sites": [["Rb", "4e", 0.1648, 0.0537, 0.4207], ["Ba", "4e", 0.1711, 0.0588, 0.9122], ["Sc", "4e", 0.4777, 0.5039, 0.7343], ["Si", "4e", 0.1155, 0.2482, 0.6229], ["Si", "4e", 0.2503, 0.7465, 0.816], ["Si", "4e", 0.3698, 0.7357, 0.058], ["O", "4e", 0.0092, 0.2478, 0.2067], ["O", "4e", 0.0998, 0.7149, 0.0048], ["O", "4e", 0.1939, 0.1072, 0.1107], ["O", "4e", 0.2408, 0.6297, 0.7364], ["O", "4e", 0.2793, 0.1275, 0.6536], ["O", "4e", 0.3014, 0.6069, 0.295], ["O", "4e", 0.4097, 0.706, 0.9498], ["O", "4e", 0.44, 0.6132, 0.5899], ["O", "4e", 0.4945, 0.1252, 0.352]], "relaxed_in": "r²SCAN", "starting_structure": "a measured one from the Crystallography Open Database"}, "ground_state": {"method": "r²SCAN", "program": "our DFT code", "energy_above_hull_meV_per_atom": 0, "magnetic_order": "none"}, "notes_on_the_results": {"notes": ["Charges from +1 to −1 were calculated, in a supercell of 120 atoms whose images lie 12.4 Å apart. There, at one mean-value k-point, away from Γ, VASP relaxed 14 defect structures with PBEsol, and then, with r²SCAN, the best at each charge that the defect held. A relaxation stops, often at its first step in the second functional, once it is predicted to gain under 4 meV more in the first or 8 meV in the second, and that gain is counted. One that runs out of steps may have up to 50 meV left. The size correction (after Kumagai and Oba) uses a static permittivity of 8.5 to 10.1 by axis. Of three sites it is on the one that is lowest at a charge of +1, by 0.05 and 0.09 eV in PBEsol. Its other charges were started only there, and on another site its levels may differ.", "Aligned by the mean electrostatic potential, HSE06's valence-band top lies 0.80 eV below r²SCAN's, and its conduction-band bottom 0.24 eV above r²SCAN's, whose gap is 5.46 eV with the supercell's settings. Unless it is said below, a deep level stays put while those edges move, so its depth changes by that edge's shift.", "The level (+1/−1) takes more than one electron at once (negative U), and there the charge 0 lies 0.19 eV higher with its electron self-trapped (and its self-interaction taken out).", "At a charge of +1, it has 4 O at 1.49 to 1.59 Å, where Si had 4 O at 1.59 to 1.67 Å. At a charge of −1, it has 3 O at 1.54 to 1.63 Å, where Si had 4 O at 1.59 to 1.67 Å (of which 1 O is now 3.38 Å away), and lies 1.3 Å off the site, and 3 O atoms have moved 0.6 to 0.7 Å off their sites.", "The following capture's numbers are only for information, and aren't settled, since one of its two states is never stable. At a charge of 0 the defect can capture a hole from the valence-band top, which frees 5.41 eV. The atoms then move, by 3.7 amu^½ Å in mass-weighted distance, and give 2.95 eV to phonons, so the emission peaks at 2.46 eV. Of that relaxation, 0.38 eV is the correction for the cell's size, mostly for the ions' polarisation beyond it. The motion and its forces are only those within the cell. By the forces that set off that motion, the phonons' mean energy is 73 meV, and so the Huang–Rhys factor is 40. That makes the band 1.09 eV wide at half its height in the cold, and 1.16 eV at 300 K. The two states' parabolas cross 0.51 eV up, which is the classical barrier to capture without light. Any error in HSE06's gap passes into these energies. This capture is at the level (+1/0), 5.41 eV above the valence-band top and 1.09 eV below the conduction-band bottom. That isn't among the levels above, since the state at a charge of 0 misses being stable by 0.19 eV where it comes nearest. In that state the electron traps itself. 33% of its orbital is on one P, with 54% in all on three O nearby. The P's 4 bonds to O, of 1.49 to 1.59 Å, lengthen by between 0.08 and 0.14 Å. The P moves 0.31 Å relative to those neighbours.", "With the Fermi level at the valence-band top, the formation energy is 2.15 eV at a charge of 0. By these runs that charge is never stable.", "O₂ is taken as no richer than at 1000 K and 1 bar, and all else is at 0 K. With the Fermi level less than 3.26 eV above the valence-band top its energy is below zero, so it would form until it had pushed the Fermi level back.", "Only the nearest neighbours are listed, so longer bonds may be left out. HSE06 often makes so wide a gap too narrow, by a few tenths of an eV or, in the widest, by over 2 eV, so levels may lie further from one edge or both than is given, and one just inside the true gap may be missed. The edges' error also passes into the formation energies of charged states, and of those with a shallow or localised carrier."], "on_the_method": {"known_error": "Twenty donors' levels were 0.15 eV from measured ones on average, but the seven deeper than 0.1 eV were 0.4 off and the worst 1.4; formation energies were 0.5 eV off for Schottky and Frenkel pairs, nearly all in halides, and a like calculation of neutral oxygen vacancies was 0.8 eV off."}}, "run_times": {"this_property": ["Our DFT code, r²SCAN single point (60 atoms, 12 k-points): 15 s on 16 vCPUs (Intel Xeon).", "Our DFT code, HSE06 single point with band energies (60 atoms, 8 k-points, bands at 1 k-point): 5.2 min on 32 vCPUs (Intel Xeon).", "Our DFT code, r²SCAN single point with band energies (60 atoms, 36 k-points, bands at 4 k-points): 16 s on 16 vCPUs (AMD EPYC).", "Our DFT code, r²SCAN DFPT Γ-point phonons, permittivity and Born charges with their ground state (60 atoms, 12 k-points, further k-points of its own for the field's response): 4.9 min on 16 vCPUs (Intel Xeon).", "pydefect, finite-size charge corrections, 19 runs: 2 to 3 s each on 4 vCPUs (Intel Xeon), summing to 39 s.", "Its runs, timed or not, include those on the perfect crystal, and any on an element, but not those behind its hull of competing phases."]}}